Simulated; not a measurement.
{"formula": "FeAl5", "space_group": "Pmma", "property": "optical response and colour of a metal", "method": {"name": "r²SCAN", "program": "dft", "known_error": "In our tests on 21 metals, its reflectance near 633 nm missed the measured one by 4 percentage points in the median, but by 19 to 28 in copper, TiN and AuAl₂, and in an earlier test by 38 in VN."}, "notes": ["The spectrum is that of independent particles, without local fields or spin–orbit coupling. The free electrons' damping isn't calculated, but taken as 0.1 eV. The transitions between bands are smeared by 0.1 eV, and their lifetimes, which would smooth peaks and dips, are left out.", "A reflectance is a flat surface's at normal incidence, and the colour is that of its mirror reflection in daylight. They and ε are means over polarisations. The film is free-standing and has that mean ε, and the sunlight is AM1.5G. The sphere is far smaller than the wavelength, and a value for a range is a mean over photon energy.", "These are the figures of the magnetic order that is given, and can change much with that order. The plasma energy and colour can be far off if the moments are false.", "The lowest plasmon is taken as the first energy at which ε₁ rises through zero with an ε₂ under 2, or under 5 if that zero is sharp. The strongest peak of energy loss can lie far higher. Over 8 eV ε₁ often grazes zero, so the plasmon can be many eV wide, and another zero could have counted. Its energy hasn't been tested against measurement.", "The remaining notes are on the crystal's structure and ground state.", "r²SCAN puts the magnetic metals Cr, Fe and Co too low in energy beside many of their compounds, so one that has been made can seem unstable, most of all where that element is among its competing phases.", "r²SCAN can give a metal moments that are too large, or that the real one lacks, and can choose the wrong order."], "caution": "The crystal's structure or ground state is in some doubt; see the notes after the results.", "values": {"unscreened_plasma_energy_of_free_electrons_eV": 3.6, "least_unscreened_plasma_energy_over_polarisations_eV": 2.64, "polarisation_of_plasmon_and_onset": "along b", "lowest_plasmon_eV": 17.32, "interband_onset_eV": null, "reflectance_percent": {"450 nm": 68, "550 nm": 62, "633 nm": 62, "650 nm": 62}, "permittivity_at_633_nm": {"ε1": 7.4, "ε2": 40}, "interband_ε2": {"0.5 eV": 54, "0.75 eV": 57, "1 eV": 44, "1.25 eV": 37, "1.5 eV": 43, "2 eV": 40, "3 eV": 30, "5 eV": 6.5}, "colour_CIELAB": {"L*": 83, "a*": 1, "b*": -4, "C*": 4}, "sunlight_absorbed_by_an_opaque_piece_percent": 36, "daylight_through_a_10_nm_film_percent": 10, "width_of_hyperbolic_range_eV": 0.0, "absorption_of_a_small_sphere_in_water_um2_per_um3": {"400 to 700 nm": 6.8, "700 to 1350 nm": 2.9}, "mean_interband_ε2_from_800_to_2500_nm": 46}, "structure": {"cell": {"a": 8.212, "b": 3.192, "c": 6.895}, "sites": [["Fe", "2e", 0.25, 0, 0.1886], ["Al", "2a", 0, 0, 0], ["Al", "2e", 0.25, 0, 0.5506], ["Al", "2f", 0.25, 0.5, 0.9035], ["Al", "4j", 0.0465, 0.5, 0.3143]], "relaxed_in": "r²SCAN", "starting_structure": "a calculated one from the Alexandria database"}, "ground_state": {"method": "r²SCAN", "program": "dft", "energy_above_hull_meV_per_atom": 84, "magnetic_order": "antiferromagnetic"}, "notes_on_the_results": {"notes": ["The free electrons' plasma energy is 3.60 eV (2.6 along a, 4.5 along b and 3.4 along c). The plasmon is given for light polarised along b, where the crystal conducts best. That polarisation's ε₁ first rises through zero at 0.59 eV, but with an ε₂ of 49 that is too damped to count as a plasmon. The lowest zero that is sharp, or has little loss, is the plasmon at 17.32 eV.", "For light polarised along b, the ε₂ of the transitions between bands is already over 1 at 0.3 eV, the lowest energy that is looked at, so no onset is given. A clear window, in which it stays under 1 just above the plasmon, is looked for only where the plasmon lies under 5 eV.", "At 633 nm, depending on the polarisation, it reflects 61% along a, 65% along b and 61% along c, a contrast of 4 points.", "The absorption of a small sphere of it in water has no strong, clear peak between 0.5 and 5 eV, but rises to 46 μm² per μm³ by 5 eV. The sphere's plasmon needs ε₁ near −3.5 and a small ε₂.", "From 0.34 eV to 0.59 eV, ε₁ is negative for one polarisation and positive for another, and that is the widest of several such stretches. But to count as hyperbolic it has to be larger in size than ε₂ in both, and no such range is 0.05 eV wide. Within that stretch it comes nearest at 0.54 eV, where ε is 9.2 + 48i along a, −13 + 51i along b and 18 + 76i along c.", "The remaining notes are on the crystal's structure and ground state.", "Another structure of this formula, one from Alexandria in space group I4/mcm, lies 31 meV per atom below the crystal."]}, "run_times": {"this_property": ["r²SCAN single point with independent-particle optics (12 atoms, 480 k-points, 66 empty bands, k·p interpolation between the k-points, spin-polarised): 9.8 min on 16 vCPUs (AMD EPYC)."]}}